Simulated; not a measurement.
{"formula": "BaBi2Se4", "space_group": "Cmcm", "property": "phonon spectrum", "method": {"name": "harmonic phonons by finite displacements in r²SCAN+rVV10", "program": "Our DFT code for the forces and phonopy 4.13 for the interpolation, with our own scripts for the force constants and sums", "known_error": "In our tests of r²SCAN, 11 of 136 crystals with a measured structure had an imaginary mode, and in 7 crystals whose lowest mode was at 20i to 73i cm⁻¹, VASP's lay within 9 cm⁻¹ of it."}, "notes": ["The force constants are from frozen waves at 6 distinct wavevectors, on a superlattice that is at least 8 Å across.", "The LO–TO splitting is from Born charges and ε∞ found by perturbation theory in our DFT code with r²SCAN.", "The optical frequencies at Γ are without the shift of the longitudinal modes.", "The zone's boundary is listed only where a wave doubles the cell.", "The dispersion's lines are in the reciprocal axes of the conventional cell, and run from Γ up to the wave that doubles the primitive cell. A point with * is interpolated, which is least sure for the lowest branches, and can make a real mode imaginary. At ζ = 0 the longitudinal modes have their shift for that direction. On a superlattice under 10 Å across, a low mode with * can be off by half or more, as one was in our test of HfVGe.", "A negative frequency is an imaginary one.", "Wavevectors q are in the reciprocal axes of the conventional cell. After ≡ comes the shortest equivalent one.", "The vibrations are calculated without spin–orbit coupling, which can shift them with such heavy atoms.", "The remaining notes are on the crystal's structure and ground state.", "The ground state's two gaps alone don't show whether spin–orbit coupling has inverted the bands.", "Without spin–orbit coupling, the gap in r²SCAN+rVV10 of a compound of Pb, Bi or Po can be far wider than the real one, as it is in PbTe and Bi₂Te₃.", "With spin–orbit coupling a gap in r²SCAN+rVV10 is usually too narrow, unless the bands are inverted, so it needn't be nearer the real one than the gap without."], "caution": "Some of these results are doubtful; see the notes after them.", "values": {"has_imaginary_modes": true, "most_imaginary_frequency_cm-1": -20, "most_imaginary_at": "Γ", "highest_frequency_cm-1": 196, "optical_frequencies_at_gamma_cm-1": [-20, 22, 28, 36, 42, 43, 48, 49, 51, 55, 56, 62, 67, 73, 74, 80, 88, 88, 97, 104, 108, 111, 112, 116, 122, 127, 129, 132, 140, 140, 141, 142, 147, 152, 159, 162, 165, 167, 186], "highest_longitudinal_frequency_at_gamma_cm-1": 196, "frequencies_at_zone_boundary_cm-1": {"q = (1, 0, 0) ≡ (0, 1, 0)": [-14, 22, 26, 27, 29, 31, 36, 38, 41, 42, 45, 47, 47, 53, 69, 74, 75, 79, 81, 83, 97, 99, 101, 105, 107, 111, 113, 121, 129, 132, 133, 135, 140, 143, 147, 148, 157, 165, 171, 174, 176, 177], "q = (1/2, 1/2, 0)": [-10, 30, 32, 37, 42, 44, 47, 48, 50, 57, 57, 58, 60, 62, 69, 83, 85, 87, 90, 90, 94, 97, 101, 109, 116, 120, 122, 122, 124, 132, 135, 138, 138, 139, 140, 143, 145, 146, 150, 159, 165, 169], "q = (1, 0, 1/2) ≡ (0, 1, 1/2)": [-9, -9, 24, 24, 29, 29, 40, 40, 42, 42, 47, 47, 51, 51, 72, 72, 80, 80, 83, 83, 93, 93, 108, 108, 109, 109, 123, 123, 126, 126, 135, 135, 142, 142, 148, 148, 159, 159, 169, 169, 180, 180], "q = (0, 0, 1/2)": [-4, -4, 18, 18, 32, 32, 34, 34, 39, 39, 50, 50, 56, 56, 68, 68, 77, 77, 80, 80, 102, 102, 108, 108, 110, 110, 122, 122, 131, 131, 140, 140, 141, 141, 149, 149, 158, 158, 162, 162, 192, 192], "q = (1/2, 1/2, 1/2)": [19, 19, 36, 36, 42, 42, 47, 47, 54, 54, 58, 58, 60, 60, 78, 78, 88, 88, 89, 89, 99, 99, 108, 108, 116, 116, 123, 123, 130, 130, 135, 135, 138, 138, 141, 141, 146, 146, 152, 152, 169, 169]}, "dispersion_cm-1": {"(ζ, 0, 0)": {"ζ = 0": [-20, 0, 0, 0, 22, 36, 42, 43, 48, 49, 51, 55, 56, 57, 62, 67, 74, 80, 88, 88, 97, 104, 105, 108, 112, 116, 122, 127, 129, 133, 140, 140, 140, 141, 147, 152, 159, 162, 165, 167, 177, 186], "ζ = 1/2*": [21, 32, 37, 40, 41, 41, 43, 49, 50, 55, 56, 58, 64, 64, 68, 73, 83, 85, 88, 95, 98, 101, 103, 105, 114, 120, 122, 122, 127, 131, 133, 135, 137, 140, 140, 144, 145, 149, 149, 159, 165, 170], "ζ = 1": [-14, 22, 26, 27, 29, 31, 36, 38, 41, 42, 45, 47, 47, 53, 69, 74, 75, 79, 81, 83, 97, 99, 101, 105, 107, 111, 113, 121, 129, 132, 133, 135, 140, 143, 147, 148, 157, 165, 171, 174, 176, 177]}, "(0, ζ, 0)": {"ζ = 0": [-20, 0, 0, 0, 22, 28, 39, 42, 43, 48, 49, 51, 55, 56, 62, 68, 73, 74, 80, 88, 88, 97, 108, 111, 112, 116, 122, 127, 129, 133, 138, 140, 140, 142, 147, 152, 159, 162, 162, 167, 177, 186], "ζ = 1/2*": [9, 16, 23, 24, 27, 31, 37, 39, 41, 45, 45, 48, 51, 57, 60, 68, 74, 77, 87, 89, 93, 93, 101, 108, 108, 112, 121, 125, 129, 131, 132, 138, 140, 143, 148, 150, 154, 164, 169, 171, 177, 182], "ζ = 1": [-14, 22, 26, 27, 29, 31, 36, 38, 41, 42, 45, 47, 47, 53, 69, 74, 75, 79, 81, 83, 97, 99, 101, 105, 107, 111, 113, 121, 129, 132, 133, 135, 140, 143, 147, 148, 157, 165, 171, 174, 176, 177]}, "(0, 0, ζ)": {"ζ = 0": [-19, 0, 0, 0, 22, 28, 36, 43, 48, 49, 51, 51, 55, 56, 62, 67, 73, 74, 80, 88, 97, 100, 104, 108, 111, 112, 116, 127, 129, 133, 140, 140, 141, 142, 145, 152, 157, 159, 162, 165, 186, 196], "ζ = 1/4*": [-16, 7, 10, 19, 21, 30, 33, 40, 42, 50, 51, 52, 53, 55, 63, 72, 74, 75, 80, 83, 101, 101, 103, 109, 111, 114, 115, 126, 129, 132, 140, 140, 140, 142, 146, 151, 157, 159, 162, 164, 188, 195], "ζ = 1/2": [-4, -4, 18, 18, 32, 32, 34, 34, 39, 39, 50, 50, 56, 56, 68, 68, 77, 77, 80, 80, 102, 102, 108, 108, 110, 110, 122, 122, 131, 131, 140, 140, 141, 141, 149, 149, 158, 158, 162, 162, 192, 192]}}, "density_of_states": {"bin_width_cm-1": 10, "percent_of_modes": [1, 2, 4, 6, 7, 9, 5, 5, 5, 6, 6, 6, 10, 10, 7, 5, 4, 2, 1, 0], "percent_imaginary": 0.7}, "mean_frequency_cm-1": null, "zero_point_energy_meV_per_atom": null, "vibrational_entropy_J_per_K_mol_atoms": null, "isochoric_heat_capacity_J_per_K_mol_atoms": null}, "structure": {"cell": {"a": 4.261, "b": 13.914, "c": 14.407}, "sites": [["Ba", "4c", 0, 0.1114, 0.25], ["Bi", "8f", 0, 0.3655, 0.0689], ["Se", "4a", 0, 0, 0], ["Se", "4c", 0, 0.4427, 0.25], ["Se", "8f", 0, 0.2687, 0.6146]], "relaxed_in": "r²SCAN+rVV10", "starting_structure": "a calculated one from the Alexandria database"}, "ground_state": {"method": "r²SCAN+rVV10", "program": "our DFT code", "energy_above_hull_meV_per_atom": 39, "magnetic_order": "none"}, "notes_on_the_results": {"notes": ["There are imaginary modes at 5 of the 6 wavevectors that were calculated. The lowest calculated mode is 20i cm⁻¹ at Γ. It has 55% of its kinetic energy on Se, 27% on Bi and 18% on Ba. Se moves furthest. So the crystal would probably distort at 0 K, unless zero-point motion prevents it. Heat can make such a structure stable, which harmonic phonons can't show.", "The sums over the modes don't count as values, since they need every mode to be real. With every imaginary mode, which is 0.7% of all, taken as a real one of the same size, the sums over the zone give a mean frequency of 96 cm⁻¹, a zero-point energy of 17.9 meV per atom, and at 298 K an entropy of 48.3 and a heat capacity of 24.4 J/(K·mol of atoms).", "The remaining notes are on the crystal's structure and ground state.", "The crystal lies 39 meV per atom above another structure of this formula, one built by analogy with a form of BaBi₂S₄, in space group P-6."]}, "run_times": {"this_property": ["Our DFT code, r²SCAN+rVV10 single point, 63 runs: from 24 s (14 atoms, 128 k-points) to 2.5 min (28 atoms, 64 k-points) on 16 vCPUs (AMD EPYC), summing to 85 min.", "Our DFT code, r²SCAN DFPT permittivity and Born charges with their ground state (14 atoms, 80 k-points, 540-point k-mesh for the density and further k-points of its own for the field's response): 3.6 min on 16 vCPUs (AMD EPYC).", "phonopy, phonon spectrum and thermal properties from given force constants (14 atoms): 4 s on 4 vCPUs (AMD EPYC).", "phonopy, phonon density of states from given force constants (14 atoms): 2 s on 4 vCPUs (AMD EPYC).", "phonopy, phonon dispersion from given force constants (14 atoms): 2 s on 4 vCPUs (AMD EPYC).", "Together these used 24 vCPU-hours."]}}